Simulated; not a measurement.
{"formula": "KPbBr3", "space_group": "Cmcm", "property": "effective masses", "method": {"name": "r²SCAN+rVV10 without spin–orbit coupling or phonons, as the bare bands' conductivity masses, averaged over each edge's carriers at 300 K", "program": "The DFT code and BoltzTraP2 26.3.1", "known_error": "Without spin–orbit coupling, masses in compounds of Tl, Pb, Bi, Po or At can be far off, and in our tests on two lead chalcogenides were about four times the measured ones or more."}, "notes": ["A carrier's mass is the harmonic mean over directions.", "The distance to the next band is the least at one k-point, among the states within 0.1 eV of the edge.", "Spin–orbit coupling on its heavy atoms can change the masses markedly.", "Coordinates of k are in the reciprocal axes of the conventional cell.", "The remaining notes are on the crystal's structure and ground state.", "Without spin–orbit coupling, the gap in r²SCAN+rVV10 of a halide of Tl or Pb is typically about 10% too narrow.", "With spin–orbit coupling a gap in r²SCAN+rVV10 is usually too narrow, so it needn't be nearer the real one than the gap without."], "caution": "The crystal's structure or ground state is in some doubt; see the notes after the results.", "structure": {"cell": {"a": 4.353, "b": 14.136, "c": 11.014}, "sites": [["K", "4c", 0, 0.2489, 0.25], ["Pb", "4a", 0, 0, 0], ["Br", "4c", 0, 0.9188, 0.25], ["Br", "8f", 0, 0.3571, 0.5596]], "relaxed_in": "r²SCAN+rVV10", "starting_structure": "a calculated one, made by putting other elements into a structure from the Materials Project or the Crystallography Open Database and relaxing it with the learned potential PET-OMat"}, "values": {"electron_mass_mₑ": 0.56, "electron_masses_by_direction_mₑ": {"along a": 0.35, "along c": 0.47, "along b": 2.4}, "electron_density_of_states_mass_mₑ": 0.86, "effective_density_of_conduction_states_at_300_K_per_cm3": 2e+19, "conduction_bottom_at": "zone-boundary point k = (0, 1, 0)", "distance_to_the_next_conduction_band_eV": 0.0, "hole_mass_mₑ": 0.82, "hole_masses_by_direction_mₑ": {"along c": 0.59, "along b": 0.99, "along a": 1.0}, "hole_density_of_states_mass_mₑ": 1.3, "effective_density_of_valence_states_at_300_K_per_cm3": 3.6e+19, "valence_top_at": "near k = (0.25, 0, 0)", "distance_to_the_next_valence_band_eV": 0.4}, "ground_state": {"method": "r²SCAN+rVV10", "program": "dft", "energy_above_hull_meV_per_atom": 10, "magnetic_order": "none"}, "notes_on_the_results": {"notes": ["The remaining notes are on the crystal's structure and ground state.", "Another structure of this formula, one built by analogy in space group Pnma, lies 7 meV per atom below the crystal."]}, "run_times": {"this_property": ["r²SCAN+rVV10 single point with band energies, 6 runs (10 atoms, 24 k-points): from 6 s (bands at 42 k-points) to 30 s (bands at 320 k-points) on 16 vCPUs (Intel Xeon), summing to 1.8 min.", "r²SCAN+rVV10 single point with band energies (10 atoms, 24 k-points, bands at 1 k-point): 9 s on 4 vCPUs (Intel Xeon).", "BoltzTraP2, band interpolation and Boltzmann transport (10 atoms, 4 bands, 582 irreducible k-points): 10 s on 4 vCPUs (AMD EPYC).", "Together these used 29 vCPU-minutes."]}}